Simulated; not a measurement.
{"formula": "Sc2ZrGaN", "space_group": "P4/mmm", "property": "electric field gradients and quadrupole couplings", "method": {"name": "r²SCAN", "program": "dft", "known_error": "In our tests on 74 crystals, 83 quadrupole couplings of various elements lay typically 10% from the measured ones, and within 25% four times in five, though small ones can be far off."}, "notes": ["The gradients are for atoms at rest. Vzz is the tensor's principal value of largest size. A coupling is the size of eQVzz/h, for the isotope's tabulated quadrupole moment Q (Stone, IAEA, INDC(NDS)-0833, 2021)."], "caution": "Some of these results are doubtful; see the notes after them.", "values": {"sites": {"Sc": {"Vzz_1e21_V_per_m2": -8.24, "asymmetry": 0.32, "isotope": "45Sc", "quadrupole_coupling_size_MHz": 43.8, "highest_NQR_line_MHz": 9.29}, "Zr": {"Vzz_1e21_V_per_m2": -19.1, "asymmetry": 0.0, "isotope": "91Zr", "quadrupole_coupling_size_MHz": 81.2, "highest_NQR_line_MHz": 24.4}, "Ga": {"Vzz_1e21_V_per_m2": 0.86, "asymmetry": 0.0, "Vzz_axis": "along c", "isotope": "69Ga", "quadrupole_coupling_size_MHz": 3.56, "highest_NQR_line_MHz": 1.78}, "N": {"Vzz_1e21_V_per_m2": -0.5, "asymmetry": 0.0, "isotope": "14N", "quadrupole_coupling_size_MHz": 0.249, "highest_NQR_line_MHz": 0.187}}}, "structure": {"cell": {"a": 4.356, "c": 4.442}, "sites": [["Sc", "2e", 0, 0.5, 0.5], ["Zr", "1a", 0, 0, 0], ["Ga", "1c", 0.5, 0.5, 0], ["N", "1b", 0, 0, 0.5]], "relaxed_in": "r²SCAN", "starting_structure": "a calculated one from the Alexandria database"}, "ground_state": {"method": "r²SCAN", "program": "dft", "energy_above_hull_meV_per_atom": 67, "magnetic_order": "none"}, "notes_on_the_results": {"notes": ["By Löwdin's projections, Ga's p orbital along the axis of Vzz holds 0.96 electrons, and the two across it 0.94 each on average. These counts move charge from anions to cations, so they compare only between sites with like neighbours, and to about 0.03 electron. In our tests an imbalance of under 0.2 electron followed the gradient poorly.", "At Sc, Zr and N, a coarser mesh of k-points may change the gradient by up to a quarter, or by 0.04 × 10²¹ V/m² where it is small."]}, "run_times": {"this_property": ["r²SCAN single point with electric field gradients, 2 runs (5 atoms): 12 s (2,178 k-points) and 23 s (4,394 k-points) on 4 vCPUs (AMD EPYC).", "r²SCAN single point (5 atoms, 1,008 k-points): 12 s on 4 vCPUs (AMD EPYC).", "Together these used 3.1 vCPU-minutes."]}}